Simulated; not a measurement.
{"formula": "SrF2", "space_group": "Fm-3m", "property": "relaxed structure and ground state", "method": {"name": "r²SCAN-L", "program": "VASP 6.6.1", "in_general": "The crystal is relaxed with density functional theory in VASP, a plane-wave PAW code, using r²SCAN-L, a meta-GGA functional that takes the density's Laplacian in place of the orbitals' kinetic energy, with spin. DFT starts from a learned potential's guess (PET-MAD or PET-OMat) where that lies near the starting structure, and from the starting structure too where the guess goes far. A few collinear magnetic orders are tried wherever a moment survives, and the relaxation keeps the starting symmetry unless such an order lowers it. All this is at 0 K, for perfectly ordered crystals, without zero-point energy, spin–orbit coupling, a Hubbard U or long-range dispersion forces. VASP gives the energies, forces and stresses, and our own optimiser moves the atoms and the cell, with the stress corrected for the finite cutoff. With moments it converges badly in VASP at these settings. In our tests on 16 small magnets a tenth of its runs failed, and only four crystals had a result after four or more hours on 16 CPUs. Four elements that it doesn't take here converged in it to energies that seem too low by over 0.1 eV per atom, and a compound could do the same.", "caveats": ["In our tests this functional took one or more elements, which it isn't run on, to energies that seem too low by over 0.1 eV per atom. A compound could do the same."]}, "values": {"volume_Å3_per_atom": 16.19, "density_g_per_cm3": 4.29, "formation_energy_eV_per_atom": -4.071, "band_gap_eV": 7.07, "least_direct_gap_eV": 7.17, "magnetic_order": "none"}, "structure": {"cell": {"a": 5.792}, "sites": [["Sr", "4a", 0, 0, 0], ["F", "8c", 0.25, 0.25, 0.25]], "relaxed_in": "r²SCAN-L", "starting_structure": "a measured one from the Crystallography Open Database", "before_relaxation": {"space_group": "Fm-3m", "cell": {"a": 5.8}, "sites": [["Sr", "4a", 0, 0, 0], ["F", "8c", 0.25, 0.25, 0.25]]}}, "measured": ["Measured at an unlisted temperature: a = 5.800 Å (Wyckoff, Crystal Structures, volume 1, 1963; COD 9009043). The relaxed volume is 0.4% smaller."], "notes_on_the_results": {"notes": ["Relaxed SrF₂: space group Fm-3m, 3 atoms in the primitive cell, 16.19 Å³ per atom, 4.29 g/cm³", "Neighbours: Sr has 8 F at 2.51 Å [SrF₈ cube]. F has 4 Sr at 2.51 Å.", "Formation energy: −4.071 eV per atom, from fcc Sr (space group Fm-3m) and F₂ molecules.", "Magnetism: no moments survive from a start with parallel spins.", "Band gap (r²SCAN-L): 7.07 eV, indirect, from X to Γ. The least direct gap is 7.17 eV, at Γ."]}, "run_times": {"this_calculation": ["VASP, r²SCAN-L single point, 2 runs (3 atoms): 39 s (5×5×5 k-mesh, spin-polarised, light settings) and 43 s (432 k-points) on 4 vCPUs (AMD EPYC).", "The learned potential PET-OMat, finite-difference Hessian to precondition DFT's relaxation (3 atoms): 11 s on 4 vCPUs (Intel Xeon).", "VASP, r²SCAN-L relaxation (3 atoms, 5×5×5 k-mesh, 3 steps): 77 s on 4 vCPUs (AMD EPYC).", "VASP, r²SCAN-L single point with band energies (3 atoms, 6×6×6 k-mesh, bands at 51 k-points): 66 s on 4 vCPUs (AMD EPYC).", "Together these used 16 vCPU-minutes."]}}